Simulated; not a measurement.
{"formula": "Mg6CrVO8", "space_group": "P4/mmm", "property": "electric field gradients and quadrupole couplings", "method": {"name": "r²SCAN+U (U = 1 eV on Cr and 1 eV on V)", "program": "dft", "known_error": "These runs use the DFT code's usual PAW data, as the ground state did."}, "notes": ["The gradients are for atoms at rest. Vzz is the tensor's principal value of largest size. A coupling is the size of eQVzz/h, for the isotope's tabulated quadrupole moment Q (Stone, IAEA, INDC(NDS)-0833, 2021). A site's number counts its element's sites in the structure's order.", "The remaining notes are on the crystal's structure and ground state.", "r²SCAN+U can choose the wrong magnetic order, or give one to a crystal that really has none."], "caution": "Some of these results are doubtful; see the notes after them.", "values": {"sites": {"Mg1": {"Vzz_1e21_V_per_m2": -0.32, "asymmetry": 0.0, "isotope": "25Mg", "quadrupole_coupling_size_MHz": 1.56, "highest_NQR_line_MHz": 0.469}, "Mg2": {"Vzz_1e21_V_per_m2": -0.47, "asymmetry": 0.0, "isotope": "25Mg", "quadrupole_coupling_size_MHz": 2.28, "highest_NQR_line_MHz": 0.683}, "Mg3": {"Vzz_1e21_V_per_m2": -0.36, "asymmetry": 0.44, "isotope": "25Mg", "quadrupole_coupling_size_MHz": 1.74, "highest_NQR_line_MHz": 0.504}, "Cr": {"Vzz_1e21_V_per_m2": null}, "V": {"Vzz_1e21_V_per_m2": -0.15, "asymmetry": 0.0, "Vzz_axis": "along c (towards a neighbouring O)", "isotope": "51V", "quadrupole_coupling_size_MHz": 0.186, "highest_NQR_line_MHz": 0.04}, "O1": {"Vzz_1e21_V_per_m2": 1.75, "asymmetry": 0.01, "isotope": "17O", "quadrupole_coupling_size_MHz": 1.08, "highest_NQR_line_MHz": 0.325}, "O2": {"Vzz_1e21_V_per_m2": 2.34, "asymmetry": 0.09, "isotope": "17O", "quadrupole_coupling_size_MHz": 1.45, "highest_NQR_line_MHz": 0.434}, "O3": {"Vzz_1e21_V_per_m2": -0.23, "asymmetry": 0.05, "isotope": "17O", "quadrupole_coupling_size_MHz": 0.143, "highest_NQR_line_MHz": 0.043}, "O4": {"Vzz_1e21_V_per_m2": 2.12, "asymmetry": 0.0, "isotope": "17O", "quadrupole_coupling_size_MHz": 1.32, "highest_NQR_line_MHz": 0.395}}}, "structure": {"cell": {"a": 4.27, "c": 8.428}, "sites": [["Mg", "1a", 0, 0, 0], ["Mg", "1b", 0, 0, 0.5], ["Mg", "4i", 0, 0.5, 0.2488], ["Cr", "1c", 0.5, 0.5, 0], ["V", "1d", 0.5, 0.5, 0.5], ["O", "2e", 0, 0.5, 0.5], ["O", "2f", 0, 0.5, 0], ["O", "2g", 0, 0, 0.2503], ["O", "2h", 0.5, 0.5, 0.2474]], "relaxed_in": "r²SCAN+U (U = 1 eV on Cr and 1 eV on V)", "starting_structure": "a calculated one from the Materials Project"}, "ground_state": {"method": "r²SCAN+U", "program": "dft", "energy_above_hull_meV_per_atom": 89, "magnetic_order": "antiferromagnetic"}, "notes_on_the_results": {"notes": ["In 10²¹ V/m², Vzz comes out as +3.64 (asymmetry 0.00) at Cr. That isn't given as a value, since it changes much with the k-points.", "At V, a coarser mesh of k-points changes the gradient by 22%.", "By Löwdin's projections in the DFT code, V's d orbitals hold 3.72 electrons, and dxy + dx²−y² − (dxz + dyz)/2 − dz² is 0.00, with z along the axis of Vzz. These counts move charge from anions to cations, so they compare only between sites with like neighbours, and to about 0.03 electron. A positive imbalance makes Vzz more positive, but uneven p orbitals, which aren't counted, often outweigh it.", "At Mg1, Mg2, Mg3, O1, O2, O3 and O4, a coarser mesh of k-points may change the gradient by up to a quarter, or by 0.04 × 10²¹ V/m² where it is small.", "The gradients are those of the magnetic state, whose order, uneven filling of the orbitals or slight distortion can give a site a gradient or an asymmetry that the structure's symmetry forbids. Where it makes a site's atoms differ, the largest is given. Vzz runs from +1.98 to +2.12 at O4. An NQR line leaves out the hyperfine field of that order, which would split it.", "The remaining notes are on the crystal's structure and ground state.", "Another structure of this formula, one from the Materials Project in space group P4/mmm too but with its atoms arranged differently, lies 9 meV per atom below the crystal.", "The lowest calculated mixture of competing phases rests on the fitted energy of Cr, with which that metal's compounds are usually off by 0.1 eV for each of its atoms, and seldom by over 0.3. Alloys and other metal-rich compounds of Cr are left out in r²SCAN+U, and one of them might lower the mixture.", "The electrons with a U may settle in several states, and this is the lowest that a search found in this cell.", "The crystal comes out as a metal with its U, which suits insulators: a U favours moments, and an order of charges or orbitals that would open a gap can be missed."]}, "run_times": {"this_property": ["r²SCAN+U single point with electric field gradients (64 atoms, 243 k-points, spin-polarised): 4.1 min on 16 vCPUs (Intel Xeon).", "r²SCAN+U single point with electric field gradients on a coarser k-mesh as a check (64 atoms, 100 k-points, spin-polarised): 3.1 min on 16 vCPUs (Intel Xeon).", "r²SCAN+U single point (64 atoms, 72 k-points, spin-polarised): 1.9 min on 16 vCPUs (AMD EPYC).", "Together these used 2.4 vCPU-hours."]}}